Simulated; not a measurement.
{"formula": "Y(CO3)(OH)", "space_group": "P2_12_12_1", "property": "electric field gradients and quadrupole couplings", "method": {"name": "r²SCAN", "program": "dft", "known_error": "In our tests on 74 crystals, 83 quadrupole couplings of various elements lay typically 10% from the measured ones, and within 25% four times in five, though small ones can be far off."}, "notes": ["The gradients are for atoms at rest. Vzz is the tensor's principal value of largest size. A coupling is the size of eQVzz/h, for the isotope's tabulated quadrupole moment Q (Stone, IAEA, INDC(NDS)-0833, 2021). A site's number counts its element's sites in the structure's order.", "Our tests had no ²H. Where water or a CH₃, NH₃ or NH₄ group turns, a measured coupling is an average, and can be far smaller.", "The remaining notes are on the crystal's structure and ground state.", "The gap in r²SCAN is typically 20 to 30% too narrow, by our tests."], "caution": "Some of these results are doubtful; see the notes after them.", "structure": {"cell": {"a": 4.807, "b": 6.979, "c": 8.497}, "sites": [["Y", "4a", 0.0187, 0.1189, 0.1642], ["H", "4a", 0.1223, 0.2547, 0.4659], ["C", "4a", 0.0062, 0.0473, 0.8314], ["O", "4a", -0.0025, 0.2988, 0.3839], ["O", "4a", 0.0244, 0.4457, 0.7919], ["O", "4a", 0.2029, 0.6095, 0.5901], ["O", "4a", 0.2472, 0.9196, 0.3833]], "relaxed_in": "r²SCAN", "starting_structure": "a calculated one from the Alexandria database"}, "values": {"sites": {"Y": {"Vzz_1e21_V_per_m2": -11.1, "asymmetry": 0.2}, "H": {"Vzz_1e21_V_per_m2": 4.1, "asymmetry": 0.03, "isotope": "2H", "quadrupole_coupling_size_MHz": 0.284, "highest_NQR_line_MHz": 0.215}, "C": {"Vzz_1e21_V_per_m2": 3.06, "asymmetry": 0.08}, "O1": {"Vzz_1e21_V_per_m2": 11.7, "asymmetry": 0.12, "Vzz_axis": "towards a neighbouring H", "isotope": "17O", "quadrupole_coupling_size_MHz": 7.27, "highest_NQR_line_MHz": 2.17}, "O2": {"Vzz_1e21_V_per_m2": 10.4, "asymmetry": 0.7, "Vzz_axis": "towards a neighbouring C", "isotope": "17O", "quadrupole_coupling_size_MHz": 6.41, "highest_NQR_line_MHz": 1.78}, "O3": {"Vzz_1e21_V_per_m2": 11.6, "asymmetry": 0.88, "Vzz_axis": "towards a neighbouring C", "isotope": "17O", "quadrupole_coupling_size_MHz": 7.19, "highest_NQR_line_MHz": 1.94}, "O4": {"Vzz_1e21_V_per_m2": 11.0, "asymmetry": 0.76, "Vzz_axis": "towards a neighbouring C", "isotope": "17O", "quadrupole_coupling_size_MHz": 6.79, "highest_NQR_line_MHz": 1.87}}}, "ground_state": {"method": "r²SCAN", "program": "dft", "energy_above_hull_meV_per_atom": 0, "magnetic_order": "none"}, "notes_on_the_results": {"notes": ["By Löwdin's projections, O1's p orbital along the axis of Vzz holds 1.50 electrons, and the two across it 1.79 each on average; O3's p orbital along the axis of Vzz holds 1.43 electrons, and the two across it 1.72 each on average; O4's p orbital along the axis of Vzz holds 1.43 electrons, and the two across it 1.71 each on average. These counts move charge from anions to cations, so they compare only between sites with like neighbours, and to about 0.03 electron. In our tests such counts followed large changes of a gradient, but not always those of about 10%.", "Where the asymmetry is near 1, Vzz's sign and axis say little."]}, "run_times": {"this_property": ["r²SCAN single point with electric field gradients (28 atoms, 144 k-points): 8 s on 16 vCPUs (AMD EPYC).", "r²SCAN single point (28 atoms, 144 k-points): 44 s on 16 vCPUs (Intel Xeon).", "Together these used 14 vCPU-minutes."]}}